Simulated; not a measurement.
{"material": "amorphous Ti₅₇Ge₃₅Ta₈ oxide", "family": "optical oxide films and glasses", "design": {"base": "Ti", "second": "Ta", "second_percent": 8, "third": "Ge", "third_percent": 35, "fourth": null, "fourth_percent": 0}, "nominal_atomic_percent": {"Ge": 11.51, "O": 67.11, "Ta": 2.63, "Ti": 18.75}, "method": "One cell of this glass, which learned potentials quenched from the melt and DFT then relaxed. One cell's values scatter about the glass's. Springs kept the hot anions from pairing. So fast a quench leaves more disorder than a real glass has, and the composition may really crystallise or unmix. VASP then calculated the cells in r²SCAN+rVV10 at one k-point, without spin. A cell counts as relaxed if no force is over 0.15 eV/Å. A learned potential proposes how the ions follow a strain or a field, and directions in which it slides are pinned. That can leave one cell's modulus a fifth too high. The moduli are Voigt's averages, an upper bound. Neighbours are counted within 1.32 times the cation's usual distance to its three nearest anions, and their means are over the cations. The mean bond length averages each kind of bond's median. The formation energy is from the elements' crystals and molecules, whose runs had their own cutoff and k-meshes, with no correction. The electrons' responses are plain r²SCAN's. The spectrum is of independent electrons on a finer mesh, with the empty bands raised by HSE06's shift. Tauc's line is fitted where α is 30,000 to 200,000 per cm, and no gap is given where it ends well below the cells' lowest transitions. The index is at 633 nm, from ε∞ in a finite field, with that spectrum's dispersion.", "check_against_measurements": {"summary": "Against measurements on dense films and bulk glasses of oxides and oxynitrides, this method's mean error, and its root-mean-square error in a change, were: density 1% low and 5% (45 cases); Young's modulus 18% low and 21% (29 cases); index 1% high and 3% (34 cases); dielectric constant κ 3% low and 37% (76 cases); Tauc gap 13% low and 23% (31 cases, and 1 with no value). Over amorphous materials of all sorts, they were 1% high and 2% for 50 bond lengths, and 1% high and 13% for 53 coordination numbers. No formation energy or thermal conductivity was compared.", "properties": {"density": {"bar": "met", "least_change_taken_as_resolved": "12%"}, "Young's modulus": {"bar": "missed, with an error in a change of 21% (23% among films), against a bar of 11% and 64% for predicting no change", "least_change_taken_as_resolved": "26%"}, "refractive index": {"bar": "missed, with an error in a change of 4.1% among films, against a bar of 3.5% and 19% for predicting no change", "least_change_taken_as_resolved": "7%"}, "dielectric constant κ": {"bar": "missed, with an error in a change of 37% (45% among films), against a bar of 15% and 90% for predicting no change", "least_change_taken_as_resolved": "57%"}, "Tauc gap": {"bar": "missed, with an error in a change of 23%, against a bar of 9% and 39% for predicting no change", "least_change_taken_as_resolved": "26%"}, "mean bond length": {"bar": "missed, with an error in a change of 2.7% among films, against a bar of 2% and 22% for predicting no change", "least_change_taken_as_resolved": "4%"}, "mean coordination number": {"bar": "missed, with an error in a change of 13% (15% among films), against a bar of 10% and 69% for predicting no change", "least_change_taken_as_resolved": "17%"}}}, "atoms_in_the_cell": {"Ge": 11, "O": 68, "Ta": 4, "Ti": 18}, "density_g_per_cm3": 4.645, "youngs_modulus_gpa": 103.881, "mean_coordination": 5.273, "mean_bond_length_angstrom": 1.895, "formation_energy_ev_per_atom": -2.736, "bulk_modulus_gpa": 89.982, "shear_modulus_gpa": 39.722, "failures": [], "structure_from_the_learned_potential": {"cubic_cell_side_angstrom": 10.767, "positions_angstrom": {"Ge": [[3.787, 0.16, 5.676], [1.891, 0.609, 0.442], [10.239, 0.937, 7.062], [9.597, 0.334, 10.117], [5.215, 5.637, 2.731], [0.099, 8.512, 6.687], [5.844, 10.028, 1.48], [5.262, 3.081, 8.804], [7.138, 7.165, 4.72], [7.129, 4.499, 6.464], [2.892, 3.439, 10.694]], "O": [[1.985, 8.32, 1.851], [5.54, 5.048, 5.971], [10.275, 4.177, 0.917], [1.558, 5.882, 3.588], [2.39, 4.178, 1.416], [7.845, 5.598, 5.017], [4.209, 4.436, 3.487], [1.59, 3.51, 9.523], [8.312, 3.329, 5.666], [0.022, 2.705, 7.306], [6.571, 2.653, 4.238], [2.28, 10.18, 10.014], [6.103, 0.508, 0.234], [1.509, 6.338, 0.228], [3.139, 10.668, 7.26], [7.366, 7.74, 8.838], [5.093, 9.325, 8.954], [7.956, 10.341, 9.372], [6.711, 3.139, 9.904], [3.296, 6.142, 5.522], [10.372, 6.908, 2.074], [4.92, 1.374, 8.905], [0.558, 7.464, 5.315], [8.542, 1.249, 7.163], [10.735, 1.555, 5.218], [9.094, 6.969, 10.446], [10.532, 10.124, 6.193], [4.331, 9.014, 1.554], [4.582, 9.59, 4.789], [6.874, 5.164, 2.604], [4.354, 4.063, 10.056], [4.904, 1.44, 5.336], [9.713, 0.764, 2.789], [6.268, 0.093, 7.071], [3.156, 1.757, 0.318], [6.473, 2.976, 7.303], [9.71, 3.857, 3.673], [3.361, 7.735, 9.73], [9.628, 9.596, 0.281], [2.792, 8.202, 4.079], [4.782, 0.303, 2.705], [0.271, 1.226, 0.332], [5.523, 7.075, 3.84], [2.357, 0.063, 4.588], [1.387, 8.464, 7.86], [6.261, 7.761, 6.149], [3.102, 2.284, 3.487], [4.359, 6.258, 1.362], [3.953, 8.147, 7.05], [0.795, 2.369, 2.67], [8.097, 2.903, 2.039], [10.369, 5.349, 9.16], [7.861, 5.249, 7.842], [8.763, 1.68, 0.152], [9.552, 7.661, 7.405], [8.266, 8.274, 4.073], [10.613, 0.312, 8.682], [4.007, 3.534, 7.579], [0.031, 9.477, 3.548], [5.112, 6.12, 8.336], [10.532, 5.058, 6.365], [6.73, 8.636, 0.677], [7.939, 0.277, 4.847], [5.519, 2.709, 1.746], [7.304, 10.34, 2.437], [2.042, 5.287, 7.391], [1.416, 3.872, 4.946], [1.992, 0.027, 2.12]], "Ta": [[2.96, 9.21, 8.542], [0.694, 0.717, 3.619], [7.019, 1.466, 6.004], [0.822, 7.691, 3.236]], "Ti": [[7.842, 3.915, 3.621], [6.125, 0.052, 8.916], [0.701, 4.239, 8.173], [4.219, 7.78, 5.253], [5.744, 7.73, 7.972], [6.892, 2.224, 0.632], [1.429, 5.661, 5.547], [9.919, 2.532, 1.594], [10.55, 5.915, 0.435], [4.052, 5.223, 7.11], [4.899, 2.113, 3.333], [8.919, 6.461, 8.573], [2.381, 3.918, 3.184], [10.328, 3.499, 5.393], [3.053, 7.292, 0.651], [3.331, 9.683, 2.99], [8.631, 10.067, 3.53], [8.146, 8.659, 10.415]]}}, "structure_relaxed_by_dft": {"cubic_cell_side_angstrom": 10.747, "positions_angstrom": {"Ge": [[3.834, 0.097, 5.679], [1.889, 0.599, 0.393], [10.207, 0.932, 7.029], [9.571, 0.328, 10.072], [5.181, 5.549, 2.757], [0.061, 8.494, 6.665], [5.882, 10.059, 1.535], [5.258, 3.085, 8.772], [7.158, 7.205, 4.707], [7.091, 4.519, 6.427], [2.891, 3.445, 10.652]], "O": [[2.014, 8.327, 1.841], [5.498, 5.057, 5.917], [10.199, 4.199, 0.917], [1.518, 5.819, 3.559], [2.422, 4.219, 1.388], [7.835, 5.611, 4.985], [4.159, 4.292, 3.474], [1.573, 3.506, 9.503], [8.271, 3.33, 5.654], [10.725, 2.724, 7.313], [6.502, 2.679, 4.236], [2.299, 10.104, 10.005], [6.074, 0.511, 0.228], [1.501, 6.343, 0.219], [3.162, 10.599, 7.256], [7.348, 7.734, 8.872], [5.091, 9.296, 8.902], [7.949, 10.304, 9.349], [6.698, 3.131, 9.903], [3.267, 6.075, 5.465], [10.342, 6.93, 2.08], [4.925, 1.369, 8.866], [0.545, 7.447, 5.293], [8.506, 1.261, 7.163], [0.055, 1.55, 5.228], [9.059, 6.946, 10.456], [10.402, 10.082, 6.162], [4.371, 9.014, 1.558], [4.611, 9.503, 4.787], [6.837, 5.089, 2.564], [4.356, 4.074, 10.024], [4.879, 1.436, 5.323], [9.886, 0.84, 2.783], [6.244, 0.075, 7.014], [3.152, 1.761, 0.303], [6.444, 2.987, 7.281], [9.683, 3.826, 3.688], [3.406, 7.663, 9.696], [9.64, 9.578, 0.284], [2.797, 8.128, 4.056], [4.774, 0.318, 2.749], [0.272, 1.235, 0.296], [5.526, 7.016, 3.839], [2.39, 10.699, 4.602], [1.354, 8.438, 7.838], [6.282, 7.737, 6.163], [2.896, 2.194, 3.586], [4.322, 6.231, 1.419], [3.934, 8.032, 7.042], [0.826, 2.543, 2.579], [8.069, 2.832, 2.064], [10.339, 5.367, 9.151], [7.805, 5.255, 7.829], [8.731, 1.667, 0.144], [9.5, 7.622, 7.382], [8.259, 8.355, 4.067], [10.608, 0.298, 8.642], [3.969, 3.528, 7.548], [0.102, 9.495, 3.539], [5.142, 6.046, 8.316], [10.476, 5.062, 6.356], [6.768, 8.637, 0.776], [8.009, 0.402, 4.788], [5.463, 2.663, 1.777], [7.401, 10.455, 2.4], [2.011, 5.308, 7.377], [1.379, 3.856, 4.975], [2.028, 0.047, 2.089]], "Ta": [[2.962, 9.132, 8.516], [0.942, 0.91, 3.6], [6.999, 1.479, 5.975], [0.818, 7.732, 3.233]], "Ti": [[7.824, 3.893, 3.616], [6.122, 0.043, 8.877], [0.674, 4.255, 8.169], [4.216, 7.689, 5.231], [5.753, 7.675, 7.975], [6.853, 2.212, 0.65], [1.392, 5.643, 5.531], [9.872, 2.508, 1.565], [10.511, 5.92, 0.464], [4.019, 5.216, 7.09], [4.78, 2.169, 3.377], [8.874, 6.448, 8.574], [2.244, 3.948, 3.139], [10.282, 3.483, 5.42], [3.041, 7.253, 0.643], [3.346, 9.626, 2.968], [8.738, 10.147, 3.503], [8.147, 8.636, 10.447]]}}, "run_times": ["melt and quench on the learned potential PET-MAD-S 1.6 (with VASP's single points, to correct its pressure), 6 runs (97 to 101 atoms): 8,586 to 9,572 s each on 4 vCPUs (AMD EPYC).", "r²SCAN+rVV10 relaxation in VASP, 6 runs (97 to 101 atoms): 495 to 3,580 s each on 16 vCPUs (AMD EPYC, Intel Xeon).", "r²SCAN response to a field in VASP, 4 runs (97 to 101 atoms): 1,398 to 2,852 s each on 16 vCPUs (AMD EPYC, Intel Xeon).", "r²SCAN+rVV10 force constants in VASP, 4 runs (97 to 101 atoms): 1,308 to 1,628 s each on 16 vCPUs (AMD EPYC, Intel Xeon).", "r²SCAN+rVV10 elastic constants in VASP, 6 runs (97 to 101 atoms): 1,639 to 2,478 s each on 16 vCPUs (AMD EPYC, Intel Xeon).", "HSE06 levels in VASP, 4 runs (97 to 101 atoms): 289 to 363 s each on 16 vCPUs (AMD EPYC, Intel Xeon).", "r²SCAN optical spectrum in VASP, 4 runs (97 to 101 atoms): 628 to 1,147 s each on 16 vCPUs (AMD EPYC, Intel Xeon)."]}